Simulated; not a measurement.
{"formula": "Sc6AuBi2", "space_group": "P-62m", "property": "Bader charges", "method": {"name": "r²SCAN, with Bader's analysis of the density", "program": "our DFT code", "known_error": "In our tests on over 100 crystals, our DFT code's and VASP's mean charges of an element differed by 0.01 e in the median, and by about 0.3 e at most, in perchlorates, where our DFT code's match a calculation with all the electrons."}, "notes": ["A Bader charge is not an oxidation state: in a salt it's usually smaller, and in an alloy it also counts how the atoms share the space.", "Our own script averages the atoms' charges, and gives any maximum of the density on a bond between two like atoms of a non-metal or metalloid to those atoms.", "Electrons between the atoms, as in an electride, count as an atom's unless the density has a maximum there.", "The values leave out spin–orbit coupling.", "The remaining notes are on the crystal's structure and ground state.", "r²SCAN can give a metal moments that are too large, or that the real one lacks, and can choose the wrong order."], "values": {"mean_charges_e": {"Sc": 1.3, "Au": -3.4, "Bi": -2.21}, "mean_basin_volumes_Å3": {"Sc": 14.6, "Au": 41.3, "Bi": 43.1}}, "structure": {"cell": {"a": 7.815, "c": 4.066}, "sites": [["Sc", "3f", 0.3981, 0, 0], ["Sc", "3g", 0.7588, 0, 0.5], ["Au", "1a", 0, 0, 0], ["Bi", "2d", "1/3", "2/3", 0.5]], "relaxed_in": "r²SCAN", "starting_structure": "a calculated one from the Alexandria database"}, "ground_state": {"method": "r²SCAN", "program": "our DFT code", "energy_above_hull_meV_per_atom": 29, "magnetic_order": "ferromagnetic"}, "run_times": {"this_property": ["Our DFT code, r²SCAN single point with Bader charges, 2 runs (9 atoms, 576 k-points, spin-polarised): 97 s to 6.3 min each on 4 vCPUs (AMD EPYC)."]}}